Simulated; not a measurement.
{"formula": "Cu8GaAl2", "space_group": "C2/m", "property": "Bader charges", "method": {"name": "r²SCAN, with Bader's analysis of the density", "program": "our DFT code", "known_error": "In our tests on over 100 crystals, our DFT code's and VASP's mean charges of an element differed by 0.01 e in the median, and by about 0.3 e at most, in perchlorates, where our DFT code's match a calculation with all the electrons."}, "notes": ["Sites are numbered by element in the order of the structure's list, and are given only where an element's atoms differ by 0.05 e or more.", "A Bader charge is not an oxidation state: in a salt it's usually smaller, and in an alloy it also counts how the atoms share the space.", "Our own script averages the atoms' charges, and gives any maximum of the density on a bond between two like atoms of a non-metal or metalloid to those atoms.", "Electrons between the atoms, as in an electride, count as an atom's unless the density has a maximum there."], "structure": {"cell": {"a": 12.978, "b": 3.711, "c": 5.833, "beta": 107.25}, "sites": [["Cu", "4i", 0.0919, 0, 0.4518], ["Cu", "4i", 0.1794, 0, 0.9095], ["Cu", "4i", 0.3596, 0, 0.8137], ["Cu", "4i", 0.4583, 0, 0.2746], ["Ga", "2a", 0, 0, 0], ["Al", "4i", 0.2789, 0, 0.3523]], "relaxed_in": "r²SCAN", "starting_structure": "a calculated one from the Alexandria database"}, "values": {"mean_charges_e": {"Cu": -0.41, "Ga": 0.24, "Al": 1.52}, "charges_of_unlike_sites_e": {"Cu1": -0.46, "Cu2": -0.45, "Cu3": -0.52, "Cu4": -0.2}, "mean_basin_volumes_Å3": {"Cu": 13.3, "Ga": 12.8, "Al": 7.6}}, "ground_state": {"method": "r²SCAN", "program": "our DFT code", "energy_above_hull_meV_per_atom": 25, "magnetic_order": "none"}, "run_times": {"this_property": ["Our DFT code, r²SCAN single point with Bader charges (11 atoms, 784 k-points): 26 s on 16 vCPUs (AMD EPYC)."]}}